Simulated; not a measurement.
{"material": "amorphous Sb₆Te₇₀Se₂₄", "family": "selector and phase-change alloys", "design": {"base": "Te", "second": "Se", "second_percent": 24, "third": "Sb", "third_percent": 6, "fourth": null, "fourth_percent": 0}, "nominal_atomic_percent": {"Sb": 6.0, "Se": 24.0, "Te": 70.0}, "method": "One cell of this glass, which learned potentials quenched from the melt and DFT then relaxed. One cell's values scatter about the glass's. The melts were cooled under a load, which was chosen to bring six trial glasses near their measured densities. So fast a quench leaves more disorder than a real glass has, and the composition may really crystallise or unmix. VASP then calculated the cells in r²SCAN+rVV10 at one k-point, without spin. A cell counts as relaxed if no force is over 0.15 eV/Å. A learned potential proposes how the ions follow a strain or a field, and directions in which it slides are pinned. That can leave one cell's modulus a fifth too high. The moduli are Voigt's averages, an upper bound. Neighbours are counted within 0.4 Å of the sum of their covalent radii but not across four-membered rings, and their means are over the atoms. The mean bond length averages each kind of bond's median. The formation energy is from the elements' crystals and molecules, whose runs had their own cutoff and k-meshes, with no correction. The electrons' responses are plain r²SCAN's. The spectrum is of independent electrons on a finer mesh, with the empty bands raised by HSE06's shift. Tauc's line is fitted where α is 100,000 to 400,000 per cm. The index is at 1550 nm, from that spectrum alone. The index leaves out the defects' absorption, below the Tauc gap or under 0.25 eV in r²SCAN. A nearly gapless cell's index can be a fifth from the others'.", "check_against_measurements": {"summary": "Against measurements on chalcogenide films and glasses, this method's mean error, and its root-mean-square error in a change, were: density 3% low and 4% (32 cases, and 1 with no value); Young's modulus 14% low and 20% (32 cases); index 7% high and 11% (18 cases); dielectric constant κ 4% high and 24% (8 cases, and 2 with no value); Tauc gap 22% low and 29% (27 cases). Over amorphous materials of all sorts, they were 1% high and 2% for 50 bond lengths, and 1% high and 13% for 53 coordination numbers. Between like materials the Tauc gap did no better than predicting no change. There were too few cases to judge dielectric constant κ. No formation energy or thermal conductivity was compared.", "properties": {"density": {"bar": "met", "least_change_taken_as_resolved": "10%"}, "Young's modulus": {"bar": "missed, with an error in a change of 20%, against a bar of 13% and 44% for predicting no change", "least_change_taken_as_resolved": "22%"}, "refractive index": {"bar": "missed, with an error in a change of 11%, against a bar of 3.5% and 22% for predicting no change", "least_change_taken_as_resolved": "13%"}, "mean bond length": {"bar": "missed, with an error in a change of 2.7% among films, against a bar of 2% and 22% for predicting no change", "least_change_taken_as_resolved": "4%"}, "mean coordination number": {"bar": "missed, with an error in a change of 13% (15% among films), against a bar of 10% and 69% for predicting no change", "least_change_taken_as_resolved": "17%"}}, "failed": {"Tauc gap, between like materials": "an error in a change of 29%, against a bar of 9% and 24% for predicting no change"}}, "atoms_in_the_cell": {"Sb": 6, "Se": 24, "Te": 70}, "density_g_per_cm3": 5.528, "youngs_modulus_gpa": 18.342, "mean_coordination": 2.2, "mean_bond_length_angstrom": 2.729, "formation_energy_ev_per_atom": 0.075, "bulk_modulus_gpa": 15.891, "shear_modulus_gpa": 7.014, "failures": [], "structure_from_the_learned_potential": {"cubic_cell_side_angstrom": 14.952, "positions_angstrom": {"Sb": [[3.641, 11.57, 2.408], [13.669, 1.029, 10.991], [4.128, 4.86, 7.855], [14.337, 13.69, 8.246], [1.912, 12.04, 6.029], [14.935, 9.117, 7.977]], "Se": [[3.091, 14.03, 3.012], [9.506, 0.153, 9.942], [0.102, 6.715, 14.683], [14.363, 13.769, 12.116], [2.415, 9.827, 7.368], [14.311, 3.717, 2.247], [8.879, 5.616, 10.829], [13.957, 2.734, 12.975], [14.82, 10.89, 9.946], [2.468, 1.508, 1.216], [5.246, 10.949, 4.422], [9.079, 4.241, 14.019], [6.484, 13.634, 1.758], [8.256, 10.578, 8.309], [14.398, 13.099, 2.364], [5.907, 4.469, 6.055], [14.17, 11.99, 6.284], [1.523, 10.54, 3.493], [5.092, 12.643, 9.887], [1.317, 3.392, 8.884], [1.968, 13.868, 7.954], [2.89, 5.239, 1.719], [0.797, 7.13, 9.46], [2.832, 2.768, 7.095]], "Te": [[0.919, 14.908, 14.034], [7.04, 10.432, 12.339], [3.3, 3.112, 12.533], [6.788, 1.166, 7.013], [9.208, 7.679, 1.347], [5.755, 9.444, 0.157], [5.764, 10.151, 8.307], [13.891, 1.23, 6.84], [1.352, 3.614, 0.427], [5.437, 0.756, 9.82], [8.775, 14.026, 3.197], [12.989, 9.519, 1.495], [11.841, 7.387, 3.648], [4.549, 0.613, 12.682], [8.229, 13.75, 7.164], [2.627, 4.124, 4.061], [5.643, 3.543, 10.083], [13.764, 7.808, 12.79], [11.434, 7.058, 8.044], [10.924, 12.762, 9.94], [6.727, 4.444, 2.163], [11.673, 3.235, 8.697], [10.706, 0.953, 12.09], [0.717, 8.772, 1.607], [12.173, 0.887, 0.204], [1.173, 12.458, 0.252], [11.264, 6.655, 13.511], [11.525, 14.119, 4.492], [10.848, 14.852, 7.118], [12.412, 10.123, 10.412], [8.351, 1.748, 14.101], [1.552, 1.33, 10.349], [14.539, 4.693, 11.335], [7.254, 7.362, 14.101], [5.869, 2.247, 0.682], [10.373, 2.163, 2.444], [1.765, 8.824, 11.475], [14.7, 7.127, 4.729], [9.794, 10.118, 12.976], [8.176, 13.536, 14.774], [5.775, 8.141, 6.285], [8.709, 11.259, 3.914], [10.026, 3.8, 6.471], [7.286, 6.214, 7.589], [12.272, 13.188, 0.991], [9.483, 10.485, 1.044], [13.617, 5.42, 6.677], [0.847, 0.702, 4.931], [2.699, 12.555, 10.744], [11.684, 5.192, 10.92], [5.332, 6.763, 11.717], [7.483, 7.784, 3.7], [11.152, 4.328, 0.646], [8.893, 8.155, 9.429], [4.971, 8.055, 2.463], [14.24, 1.143, 2.632], [3.081, 11.125, 13.104], [2.528, 6.509, 5.356], [2.875, 6.843, 13.058], [8.12, 3.012, 4.042], [13.095, 10.407, 13.729], [5.473, 4.505, 13.731], [6.778, 13.205, 12.312], [8.432, 3.52, 9.401], [10.337, 8.3, 5.722], [4.877, 0.144, 4.697], [5.062, 12.76, 6.249], [12.168, 3.802, 4.68], [10.62, 12.942, 12.73], [11.279, 11.355, 5.032]]}}, "structure_relaxed_by_dft": {"cubic_cell_side_angstrom": 15.142, "positions_angstrom": {"Sb": [[3.748, 11.621, 2.376], [14.019, 0.843, 11.218], [4.064, 5.056, 8.005], [14.56, 13.955, 8.32], [1.878, 12.307, 6.01], [15.128, 9.384, 7.86]], "Se": [[3.006, 14.062, 3.016], [9.604, 0.243, 10.142], [0.085, 6.761, 14.961], [14.742, 13.787, 12.322], [2.413, 10.184, 7.489], [14.359, 3.731, 2.164], [9.098, 5.669, 10.829], [14.075, 2.535, 13.284], [14.948, 10.901, 10.051], [2.379, 1.42, 1.252], [5.548, 11.266, 4.284], [9.151, 4.403, 14.184], [6.564, 13.817, 1.559], [8.243, 10.861, 8.465], [14.597, 13.209, 2.497], [5.899, 4.528, 6.262], [14.329, 12.23, 6.389], [1.857, 10.381, 3.646], [5.096, 12.816, 9.791], [1.124, 3.482, 9.183], [2.009, 14.128, 7.962], [2.895, 5.06, 2.012], [0.716, 7.171, 9.07], [2.659, 2.996, 7.295]], "Te": [[1.073, 14.977, 14.275], [7.067, 10.6, 12.395], [3.617, 3.04, 12.639], [6.834, 1.26, 6.98], [9.46, 7.881, 1.282], [5.796, 9.457, 0.05], [5.783, 10.337, 8.291], [14.034, 1.282, 6.936], [1.451, 3.63, 0.488], [5.505, 0.94, 9.532], [8.653, 13.954, 3.13], [13.401, 9.548, 1.549], [12.334, 7.244, 4.064], [4.606, 0.494, 13.045], [8.258, 14.015, 7.252], [2.41, 3.907, 4.431], [5.87, 3.614, 10.174], [13.943, 7.78, 13.042], [11.467, 8.507, 8.346], [11.056, 13.157, 10.103], [6.318, 3.954, 2.576], [11.983, 3.458, 8.745], [10.758, 1.257, 12.221], [0.915, 8.792, 1.65], [12.227, 0.652, 0.311], [1.024, 12.57, 0.475], [11.404, 6.529, 13.7], [11.504, 14.238, 4.584], [10.832, 15.135, 7.157], [12.591, 10.277, 10.828], [8.449, 1.766, 13.827], [1.589, 1.343, 10.511], [14.645, 4.488, 11.697], [7.339, 7.484, 14.023], [5.795, 2.012, 0.643], [10.093, 1.865, 2.294], [1.898, 9.083, 11.991], [0.367, 7.284, 5.108], [9.82, 10.396, 13.076], [8.167, 13.869, 14.62], [5.996, 8.39, 6.189], [8.866, 11.169, 3.94], [10.507, 4.204, 6.516], [7.32, 6.343, 7.552], [12.411, 13.185, 1.167], [9.469, 10.682, 1.141], [14.475, 5.814, 7.248], [0.79, 0.833, 4.973], [2.699, 12.762, 10.663], [11.922, 5.275, 11.082], [5.358, 6.72, 11.963], [7.643, 7.89, 3.544], [10.886, 4.173, 0.938], [8.982, 8.421, 9.496], [5.126, 7.967, 2.296], [14.286, 1.264, 2.698], [3.064, 11.392, 13.109], [3.042, 6.464, 5.318], [2.944, 6.947, 13.392], [8.261, 2.949, 4.248], [13.287, 10.393, 14.001], [5.536, 4.376, 14.17], [6.701, 13.367, 12.205], [8.661, 3.665, 9.3], [10.336, 8.064, 5.687], [4.723, 0.063, 4.624], [5.004, 12.9, 6.193], [12.658, 4.477, 4.754], [10.702, 13.071, 12.88], [11.446, 11.515, 5.078]]}}, "run_times": ["melt and quench on a learned NEP in LAMMPS, and an anneal on PET-MAD-S 1.6, 6 runs (100 atoms): 796 to 943 s each on 4 vCPUs (AMD EPYC, Intel Xeon).", "r²SCAN+rVV10 relaxation in VASP, 6 runs (100 atoms): 1,690 to 3,259 s each on 16 vCPUs (AMD EPYC, Intel Xeon).", "a step, with no result, 4 runs: 82 to 208 s each on 16 vCPUs (AMD EPYC, Intel Xeon).", "r²SCAN+rVV10 elastic constants in VASP, 5 runs (100 atoms): 1,251 to 2,997 s each on 16 vCPUs (AMD EPYC, Intel Xeon).", "HSE06 levels in VASP, 4 runs (100 atoms): 211 to 339 s each on 16 vCPUs (AMD EPYC, Intel Xeon).", "r²SCAN optical spectrum in VASP, 4 runs (100 atoms): 556 to 1,488 s each on 16 vCPUs (AMD EPYC, Intel Xeon).", "r²SCAN+rVV10 elastic constants in VASP, with no result: 220 s on 16 vCPUs (Intel Xeon)."]}